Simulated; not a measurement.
{"formula": "Y2Co2GeSiC", "space_group": "Cm", "property": "plasma frequency and Fermi velocity", "method": {"name": "r²SCAN", "program": "The DFT code and BoltzTraP2 26.3.1", "known_error": "In our tests on 28 metals, its plasma frequencies missed the measured ones by 13% in the median and were mostly too high, most of all in the magnets Fe and FeSn, at 1.7 and 2.6 times the measured."}, "notes": ["BoltzTraP2 interpolated the bands from 264 irreducible k-points. The sums over the Fermi surface are at 300 K, without spin–orbit coupling. The plasma frequency is Drude's, unscreened. All electrons are taken to have one mean free path λ, which isn't calculated. Correlations that make electrons heavier are left out.", "These are the figures of the magnetic order that is given, and can change much with that order.", "The remaining notes are on the crystal's structure and ground state.", "r²SCAN puts the magnetic metals Cr, Fe and Co too low in energy beside many of their compounds, so one that has been made can seem unstable, most of all where that element is among its competing phases.", "r²SCAN can give a metal moments that are too large, or that the real one lacks, and can choose the wrong order."], "values": {"plasma_frequency_eV": 2.86, "rms_fermi_velocity_1e5_m_per_s": 3.14, "resistivity_times_mean_free_path_1e-16_ohm_m2": 19.9, "lowest_plasma_frequency_eV": 2.1, "highest_plasma_frequency_eV": 3.33, "resistivity_times_mean_free_path_along_best_axis_1e-16_ohm_m2": 14.9, "resistivity_times_mean_free_path_along_worst_axis_1e-16_ohm_m2": 36.6}, "structure": {"cell": {"a": 10.654, "b": 3.904, "c": 6.812, "beta": 129.33}, "sites": [["Y", "2a", 0, 0, 0], ["Y", "2a", 0.121, 0, 0.5901], ["Co", "2a", 0.362, 0, 0.2011], ["Co", "2a", 0.7522, 0, 0.3733], ["Ge", "2a", 0.4033, 0, 0.5919], ["Si", "2a", 0.724, 0, 0.0076], ["C", "2a", 0.5586, 0, 0.2918]], "relaxed_in": "r²SCAN", "starting_structure": "a calculated one from the Open Quantum Materials Database"}, "ground_state": {"method": "r²SCAN", "program": "dft", "energy_above_hull_meV_per_atom": 25, "magnetic_order": "antiferromagnetic"}, "notes_on_the_results": {"notes": ["The plasma frequency is 3.33 eV along b, 3.01 at 25° from the normal to the ab plane and 2.10 at 5° from [10−1], with a root mean square of 2.86. On their own k-mesh, these sums have 0.50 states per eV and atom at the Fermi level.", "The resistivity times λ is 14.9 × 10⁻¹⁶ Ω m² along b, 17.9 at 19° from the normal to the ab plane and 36.6 at 19° from a, with a harmonic mean of 19.9."]}, "run_times": {"this_property": ["r²SCAN single point with band energies, 3 runs (14 atoms, 576 k-points, spin-polarised): from 58 s (bands at 112 k-points) to 83 s (bands at 264 k-points) on 16 vCPUs (AMD EPYC), summing to 3.6 min.", "BoltzTraP2, band interpolation and Boltzmann transport, 2 runs (14 atoms, 14 bands): 4 s (264 irreducible k-points) and 5 s (112 irreducible k-points) on 4 vCPUs (AMD EPYC).", "Together these used 58 vCPU-minutes."]}}